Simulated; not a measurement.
{"formula": "SrPd2Bi2", "space_group": "P2_1/m", "property": "surface energy and work function", "of": {"face": "(1 0 0)", "termination": "Bi, with SrPdBi at 0.22 Å beneath it as cut"}, "method": {"name": "r²SCAN+rVV10 on a slab", "program": "dft", "known_error": "In our r²SCAN tests, work functions were 0.2 eV too low on average and up to 0.7 (37 faces of 16 crystals), and five elements' mean surface energies within 21% of measurement; compounds' are untested."}, "notes": ["The surface stress is rough: in our test on one face of a metal, it went from 0.8 to 1.9 N/m with the mesh and the thickness.", "The cut breaks 11.7 Sr–Bi (3.57 to 3.74 Å), 11.7 Sr–Pd (3.70 to 3.86 Å), 7.8 Pd–Bi (2.81 Å) and 3.9 Bi–Bi (3.40 Å) bonds per nm², for the two new faces together.", "The slab is bare and stoichiometric. A learned potential (PET-OMat) chose its cut and starting positions, from which r²SCAN+rVV10 relaxed it. A reconstruction may have been missed, and no other thickness was tried.", "The values leave out spin–orbit coupling."], "values": {"surface_energy_J_per_m2": 0.76, "work_function_eV": 3.97, "tensile_surface_stress_averaged_over_directions_N_per_m": 1.4, "outer_atoms_move_out_from_slab_middle_A": {"Bi": 0.05}}, "structure": {"cell": {"a": 4.898, "b": 4.765, "c": 10.77, "beta": 91.87}, "sites": [["Sr", "2e", 0.2387, 0.25, 0.238], ["Pd", "2e", 0.2538, 0.25, 0.6292], ["Pd", "2e", 0.8103, 0.25, 0.0001], ["Bi", "2e", 0.2924, 0.25, 0.8795], ["Bi", "2e", 0.7484, 0.25, 0.5041]], "relaxed_in": "r²SCAN+rVV10", "starting_structure": "a calculated one from the Materials Project", "slab": {"atoms": 30, "thickness_A": 14.7, "surface_cell": {"a": 4.76, "b": 10.77, "gamma": 90.0}}}, "ground_state": {"method": "r²SCAN+rVV10", "program": "dft", "energy_above_hull_meV_per_atom": 0, "magnetic_order": "none"}, "run_times": {"this_property": ["The learned potential PET-OMat, first guess at the structure, which DFT may not use (10 atoms): 9 s on 4 vCPUs (AMD EPYC).", "The learned potential PET-OMat, screening and relaxations of candidate slabs, 3 runs (at most 112 atoms): from 26 s (1 face) to 3.5 min (15 faces) on 16 vCPUs (Intel Xeon), summing to 4.5 min.", "r²SCAN+rVV10 relaxation in a fixed cell, 4 runs (cell with vacuum): from 20 s (10 atoms, 64 k-points, 4 steps) to 96 s (30 atoms, 32 k-points, 6 steps) on 16 vCPUs (AMD EPYC), summing to 3.9 min.", "r²SCAN+rVV10 single point, 8 runs: from 29 s (10 atoms, 144 k-points, cell with vacuum) to 1.7 min (30 atoms, 72 k-points, cell with vacuum) on 16 vCPUs (AMD EPYC), summing to 6.0 min.", "Together these used 3.9 vCPU-hours.", "These runs were for 4 cuts of its faces together."]}}